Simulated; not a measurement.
{"formula": "Y2Ir5InSi2", "space_group": "P4/mbm", "property": "relaxed structure and formation energy", "method": {"name": "r²SCAN", "program": "our DFT code", "known_error": "On alloys and other crystals with few anions or none in our tests, it missed measured formation enthalpies by 0.05 eV per atom and volumes by 1.5% on average. Its competing phases and elements may have used any of our builds. Put on one zero, their energies agreed within 0.13 meV per atom in nine of ten, but about one magnetic run in fifty ended in another state."}, "notes": ["A learned potential took the relaxation's first steps, and DFT finished it. No distortion of lower symmetry was looked for, except any that an order of spins or orbitals brings, so the crystal may be unstable against one.", "The values with spin–orbit coupling rest on a further run, with no atom moved. All the others leave it out. In our tests on six compounds, our DFT code and VASP differed by 0.01 eV per atom on average in the coupling's effect on the formation energy.", "The hull is built from a list of measured and predicted phases of these elements, in the same method. Most of those were relaxed by a learned potential and then loosely by DFT, which in a few left the potential's cell as it was.", "In our tests the cohesive energies of 22 transition metals missed by 0.4 eV per atom on average, and a compound carries its elements' errors in proportion.", "The states at the Fermi level are averaged over about 0.1 eV.", "A label such as Ir1 counts that element's sites, in the structure's order.", "The formation energy is relative to hcp Y (ferromagnetic in r²SCAN, unlike the real metal; the moments lower that metal by about 40 meV per Y atom), fcc Ir, tetragonal In and diamond Si.", "Our list of phases has no other structure of this formula, so none was compared."], "values": {"formation_energy_eV_per_atom": -0.895, "energy_above_hull_meV_per_atom": 52, "cohesive_energy_eV_per_atom": 6.45, "band_gap_eV": 0.0, "states_at_fermi_level_per_eV_per_atom": 0.29, "unenhanced_sommerfeld_coefficient_mJ_per_K2_per_mol_of_atoms": 0.69, "density_g_per_cm3": 12.98, "volume_Å3_per_atom": 16.76, "magnetic_order": "none", "formation_energy_with_spin_orbit_eV_per_atom": -0.869, "band_gap_with_spin_orbit_eV": 0.0, "states_at_fermi_level_with_spin_orbit_per_eV_per_atom": 0.29, "dimensions_of_bonding": 3, "is_polar": false, "nearest_neighbours_Å": {"Ir–Si": 2.41, "Y–Si": 2.78, "Ir–In": 2.84}, "neighbours": {"Y": "3 Si (1 at 2.78 and 2 at 2.95 Å), 10 Ir (2 at 3.00, 4 at 3.08 and 4 at 3.14 Å) and 2 Y at 3.54 Å", "Ir1": "4 Si at 2.44 Å, 4 Ir at 2.82 Å and 4 Y at 3.00 Å", "Ir2": "2 Si at 2.41 Å (94° apart), 4 Ir (1 at 2.82, 1 at 2.94 and 2 at 3.15 Å), 2 In at 2.84 Å and 4 Y (2 at 3.08 and 2 at 3.14 Å)", "In": "8 Ir at 2.84 Å [cube]", "Si": "6 Ir (4 at 2.41 and 2 at 2.44 Å) and 3 Y (1 at 2.78 and 2 at 2.95 Å)"}, "shortest_distances_of_other_pairs_Å": {"Si–Si": 3.36, "In–In": 3.54, "Y–In": 3.59, "In–Si": 3.87}, "lowest_mixture_of_other_formulas": [{"formula": "YIr2Si", "space_group": "I4_1/amd", "share_of_atoms": 0.533, "formation_energy_eV_per_atom": -1.115, "structure_is_by_analogy": true}, {"formula": "Y5Ir19Si12", "space_group": "P-62m", "share_of_atoms": 0.2, "formation_energy_eV_per_atom": -1.039, "structure_is_by_analogy": true}, {"formula": "IrIn2", "space_group": "Fm-3m", "share_of_atoms": 0.15, "formation_energy_eV_per_atom": -0.282, "structure_is_from": "Alexandria"}, {"formula": "YIr2", "space_group": "Fd-3m", "share_of_atoms": 0.117, "formation_energy_eV_per_atom": -0.872, "structure_is_from": "the Materials Project"}], "energy_above_that_mixture_meV_per_atom": 52}, "structure": {"cell": {"a": 9.736, "c": 3.536}, "sites": [["Y", "4g", 0.1762, 0.6762, 0], ["Ir", "2c", 0, 0.5, 0.5], ["Ir", "8j", 0.0687, 0.2181, 0.5], ["In", "2a", 0, 0, 0], ["Si", "4g", 0.378, 0.878, 0]], "relaxed_in": "r²SCAN", "before_relaxation": {"source": "a calculated one from the Alexandria database", "space_group": "P4/mbm", "cell": {"a": 9.782, "c": 3.569}, "sites": [["Y", "4g", 0.1759, 0.6759, 0], ["Ir", "2c", 0, 0.5, 0.5], ["Ir", "8j", 0.0682, 0.2172, 0.5], ["In", "2a", 0, 0, 0], ["Si", "4g", 0.3775, 0.8775, 0]]}}, "notes_on_the_results": {"notes": ["No lower state came from starting with parallel spins."]}, "run_times": {"relaxation_and_ground_state": ["The learned potential PET-MAD, first guess at the structure, which DFT may not use (20 atoms): 17 s on 4 vCPUs (AMD EPYC).", "Our DFT code, r²SCAN single point, 4 runs (20 atoms): from 13 s (90 k-points, light settings) to 37 s (90 k-points, spin-polarised, light settings) on 4 vCPUs, summing to 1.7 min.", "Our DFT code, r²SCAN single point (20 atoms, 252 k-points): 13 s on 16 vCPUs (Intel Xeon).", "Our DFT code, r²SCAN relaxation (20 atoms, 108 k-points, 5 steps): 15 s on 16 vCPUs (Intel Xeon).", "Our DFT code, r²SCAN single point with band energies (20 atoms, 126 k-points, bands at 96 k-points): 27 s on 16 vCPUs (Intel Xeon).", "Our DFT code, r²SCAN single point with density of states (20 atoms, 72 k-points, 576-point k-mesh for the density of states): 16 s on 16 vCPUs (Intel Xeon).", "Our DFT code, r²SCAN+SOC single point with density of states (20 atoms, 72 k-points, 576-point k-mesh for the density of states): 53 s on 16 vCPUs (AMD EPYC).", "Together these used 41 vCPU-minutes."]}}